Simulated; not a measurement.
{"film": "amorphous In–Ga–Zn oxide (In:Ga:Zn = 1:3:6)", "defect": "one H in an oxygen vacancy", "method": "Plane-wave PAW DFT in VASP 6.6.1, with the potentials In_d, Ga_d_GW, Zn, O and H, at 450 eV, in a periodic amorphous cell of about 72 metal atoms, made self-consistent at the one k-point (¼, ¼, ¼). Each run begins with a rough one in PBEsol, which in a charged cell gives a BRMIX warning, as it starts from neutral atoms. Every run is a single point at a structure that r²SCAN relaxed in our DFT code, in a cell that a learned potential had quenched. A defect's structure is a minimum from a search about one site. It needn't be the lowest there, nor its charge the stable one. The cell has one defect for about 100 O, and a uniform background cancels any charge. Its O are matched to the perfect film's by the least movement, which also names any vacant site, and a distance from the defect is from the nearest of that site and its H. r²SCAN and LAK are meta-GGAs, and HSE06 is a screened hybrid. A hyperfine coupling, as ESR or ENDOR sees it, is between the cell's one unpaired electron and a nucleus, with the atoms at rest, scalar relativity and no spin–orbit coupling. It has an isotropic (Fermi contact) part and a dipolar one, and its principal values include both. The core's polarisation is included for O, and left out for the metals. The nuclear g-factors are 5.586 for ¹H, −0.758 for ¹⁷O, 1.231 for ¹¹⁵In, 1.344 for ⁶⁹Ga and 0.350 for ⁶⁷Zn, from PySCF's table. An atom's spin is that within its own sphere, so the atoms' spins add up to less than one, and H's small sphere holds only about 37% of a neutral H atom's. The spread is the share of the atoms over which the spin lies, by the participation ratio of their spins' sizes. The pattern's standard deviation is that in field of all the ESR lines together, resolved splittings included, from the couplings of all the cell's In, Ga and H, taken as those isotopes, over all directions, at a g of 2 and in a much greater field. It isn't one line's width, and where one nucleus gives most of it, ESR may see separate lines. In, Ga and Zn count as bonded to O within 2.65, 2.35 and 2.5 Å, and to H within 2.45, 2.2 and 2.25, and H to O within 1.3.", "film's_making": "The film is modelled by 8 cubic, periodic and stoichiometric cells of 154 atoms, with no surface and no hydrogen of their own. A learned potential cooled each from a melt, at 10 K/ps from 1,900 to 700 K, at no pressure. r²SCAN relaxed the cells to zero pressure, though a cube keeps a shear stress of about 1 GPa, and aged them: it put a vacancy (neutral, and +2) or a proton at each O, or a hydride beside each metal atom, relaxed, undid that and relaxed again, and kept any form that was over 0.04 eV lower with no O–O or metal–metal bond. A wider search can still find lower ones. A sputtered or ALD film isn't made so, and its structure may differ.", "known_errors": "Such a form is almost never the stable one, and many sites have none. Of about 2,100, 99% lay over the mean of the two neighbouring charges in HSE06, and a neutral H atom by 1.7 to 3.2 eV. In eight small radicals in r²SCAN, each element's largest principal values were on average within 3% of those of PySCF with all electrons. In another, whose spin lies in a p orbital of O, r²SCAN's isotropic part there was 50% too large, and HSE06's 4%. At a Zn with spin in its d shell, the core's term that is left out can exceed the isotropic coupling. In six defects' cells in r²SCAN, four k-points moved the largest isotropic coupling by at most 3%, though in three the gap closed, so a larger cell, which wasn't tried, might not hold the electron so. LAK's and HSE06's values are at r²SCAN's structure, and would differ at their own. No second code has repeated a film.", "lab_check": "Against the largest principal values at ten nuclei, of interstitial Zn in ZnSe, H in CaF₂, muonium in MgO and the radicals ZnH, GaO and InO, HSE06's median miss was 5%, with eight within 30%, which passes our bars of 15% and three quarters. r²SCAN's was 5%, and LAK's 6%. But the only Ga and In among them, in GaO and InO, were 46 and 68% too small in HSE06, 30 and 44% in r²SCAN, and 10 and 12% in LAK. We found no measured coupling of a vacancy, or in a film.", "series": "Hyperfine couplings: single H atoms in oxygen vacancies in amorphous In–Ga–Zn oxide (In:Ga:Zn = 1:3:6)", "cell": {"name": "cell 1, site 139", "atoms_with_no_defect": "In7 Ga21 Zn42 O84", "side_Å": 12.53, "film's_density_g/cm³": 5.44}, "charge": "0", "hydrogen_is": "H on metal", "metals_about_the_vacant_site_in_the_perfect_film": "InGaZn", "atoms_within_4_Å_of_the_defect_or_described_below,_by_their_numbers_in_this_cell,_xyz_in_Å": "the vacant site: 0.57 0.24 0.04; H 153: 0.00 0.00 0.00; Zn 51: -0.20 -1.77 0.02; In 2: -1.26 0.58 1.24; Ga 9: 2.49 1.15 0.17; O 121: -1.99 -1.51 1.03; O 125: -1.28 1.40 -1.92; O 145: 1.17 -2.21 1.26; O 142: 2.46 1.39 2.01; O 104: -0.43 -0.09 3.05; Zn 37: 0.81 1.44 3.09; O 95: 3.85 -0.05 -0.31; O 81: -0.81 2.54 2.12; O 115: -3.17 1.01 0.71; O 83: -0.97 -3.02 -1.25; Zn 66: 1.01 -1.53 3.05; O 106: 0.46 -1.16 -3.31; Ga 16: -0.57 3.13 -1.86; In 6: -0.07 0.81 -3.56; Zn 61: -2.85 0.28 -2.27; O 132: 0.11 3.91 -0.33; O 87: 0.92 2.59 -2.85; O 119: 3.41 2.75 -0.32; Zn 53: 5.44 -0.64 0.66; Ga 27: 3.49 0.52 3.31", "about_this_form": ["In r²SCAN this form's highest filled level lies over the conduction edge or within 0.3 eV of it, so in a larger cell the band may take its electrons."], "electrons": "one more than O²⁻, OH⁻, H⁻ and H₂ need", "spin's_spread": {"r²SCAN": 0.023, "LAK": 0.024, "HSE06": 0.02}, "atom_with_the_most_spin_in_its_sphere": {"r²SCAN": "Ga 9", "LAK": "Ga 9", "HSE06": "Ga 9"}, "nuclei,_which_are_any_H_and_the_atoms_with_the_most_spin_or_contact_density": [{"nucleus": "¹H of atom 153", "neighbours_(and_how_many_O_each_metal_has)": "Zn at 1.78 Å (3 O), In at 1.86 Å (4 O); nearest O at 2.70 and 2.70 Å", "spin_in_s,_p_and_d": {"r²SCAN": "0.007 0.001 0.000", "LAK": "0.008 0.001 0.000", "HSE06": "0.006 0.001 0.000"}, "isotropic_coupling_MHz": {"r²SCAN": 29.7, "LAK": 33.5, "HSE06": 22.3}, "principal_values_MHz": {"r²SCAN": [23.8, 24.4, 41.0], "LAK": [27.6, 28.2, 44.8], "HSE06": [15.9, 16.4, 34.6]}}, {"nucleus": "⁶⁹Ga of atom 9", "neighbours": "O at 1.86, 1.87 and 1.91 Å; nearest metal Zn at 3.03 Å", "from_the_defect_Å": 2.13, "in_the_perfect_film": "O at 1.83, 1.84, 1.89 and 1.92 Å; nearest metal Zn at 2.96 Å", "moved_from_there_Å": 0.39, "spin_in_s,_p_and_d": {"r²SCAN": "0.191 0.132 -0.003", "LAK": "0.197 0.128 -0.005", "HSE06": "0.201 0.134 0.001"}, "isotropic_coupling_MHz": {"r²SCAN": 3758, "LAK": 3956, "HSE06": 3925}, "principal_values_MHz": {"r²SCAN": [3679, 3681, 3915], "LAK": [3872, 3873, 4122], "HSE06": [3842, 3844, 4090]}}, {"nucleus": "¹⁷O of atom 119", "neighbours_(and_how_many_O_each_metal_has)": "Ga at 1.91 Å (3 O), Zn at 1.93 Å (4 O), Zn at 2.00 Å (4 O), Zn at 2.00 Å (4 O)", "from_the_defect_Å": 3.81, "in_the_perfect_film": "Ga at 1.92 Å (4 O), Zn at 1.96 Å (4 O), Zn at 1.98 Å (4 O), Zn at 2.04 Å (4 O)", "moved_from_there_Å": 0.42, "spin_in_s,_p_and_d": {"r²SCAN": "0.008 0.044 0.000", "LAK": "0.008 0.048 0.000", "HSE06": "0.009 0.045 0.000"}, "isotropic_coupling_MHz": {"r²SCAN": -77.4, "LAK": -77.5, "HSE06": -80.6}, "principal_values_MHz": {"r²SCAN": [-68.2, -68.4, -95.7], "LAK": [-68.4, -68.5, -95.7], "HSE06": [-70.7, -71.1, -99.9]}}, {"nucleus": "¹⁷O of atom 95", "neighbours_(and_how_many_O_each_metal_has)": "Ga at 1.86 Å (4 O), Ga at 1.87 Å (3 O), Zn at 1.96 Å (5 O)", "from_the_defect_Å": 3.31, "in_the_perfect_film": "Ga at 1.84 Å (4 O), Ga at 1.87 Å (4 O), Zn at 2.01 Å (5 O)", "moved_from_there_Å": 0.25, "spin_in_s,_p_and_d": {"r²SCAN": "0.009 0.038 0.000", "LAK": "0.009 0.045 0.000", "HSE06": "0.009 0.039 0.000"}, "isotropic_coupling_MHz": {"r²SCAN": -81, "LAK": -83, "HSE06": -84}, "principal_values_MHz": {"r²SCAN": [-72, -73, -97], "LAK": [-74, -74, -99], "HSE06": [-75, -76, -101]}}, {"nucleus": "¹¹⁵In of atom 2", "neighbours": "O at 2.02, 2.11, 2.19 and 2.22 Å; H at 1.86 Å; nearest metal Zn at 2.85 Å", "from_the_defect_Å": 1.86, "in_the_perfect_film": "O at 2.05, 2.13, 2.13, 2.17 and 2.19 Å; nearest metal Zn at 2.91 Å", "moved_from_there_Å": 0.16, "spin_in_s,_p_and_d": {"r²SCAN": "0.006 0.006 0.002", "LAK": "0.006 0.008 0.002", "HSE06": "0.007 0.006 0.002"}, "isotropic_coupling_MHz": {"r²SCAN": 182, "LAK": 183, "HSE06": 189}, "principal_values_MHz": {"r²SCAN": [174, 175, 199], "LAK": [173, 174, 200], "HSE06": [181, 182, 206]}}, {"nucleus": "⁶⁷Zn of atom 53", "neighbours": "O at 1.96, 1.98, 2.01, 2.08 and 2.28 Å; nearest metal Ga at 2.86 Å", "from_the_defect_Å": 4.99, "in_the_perfect_film": "O at 2.00, 2.01, 2.02, 2.07 and 2.21 Å; nearest metal Ga at 2.83 Å", "moved_from_there_Å": 0.05, "spin_in_s,_p_and_d": {"r²SCAN": "0.007 0.003 0.000", "LAK": "0.007 0.003 0.000", "HSE06": "0.006 0.003 0.000"}, "isotropic_coupling_MHz": {"r²SCAN": 32.3, "LAK": 30.5, "HSE06": 27.5}, "principal_values_MHz": {"r²SCAN": [31.6, 31.9, 33.4], "LAK": [29.7, 30.0, 31.7], "HSE06": [26.9, 27.0, 28.7]}}, {"nucleus": "⁶⁹Ga of atom 27", "neighbours": "O at 1.81, 1.84, 1.87 and 1.87 Å; nearest metal Zn at 2.84 Å", "from_the_defect_Å": 4.39, "in_the_perfect_film": "O at 1.81, 1.84, 1.87 and 1.90 Å; nearest metal Zn at 2.85 Å", "moved_from_there_Å": 0.06, "spin_in_s,_p_and_d": {"r²SCAN": "0.004 0.003 0.001", "LAK": "0.004 0.003 0.001", "HSE06": "0.004 0.003 0.001"}, "isotropic_coupling_MHz": {"r²SCAN": 82.5, "LAK": 75.5, "HSE06": 69.2}, "principal_values_MHz": {"r²SCAN": [79.9, 80.2, 87.4], "LAK": [72.6, 72.9, 80.9], "HSE06": [66.5, 66.8, 74.4]}}], "ESR_pattern's_standard_deviation_mT": {"whole": {"r²SCAN": 151.5, "LAK": 159.3, "HSE06": 158.1}, "without_the_nucleus_that_adds_most": {"r²SCAN": 20.0, "LAK": 19.5, "HSE06": 19.9}}, "run_times": ["r²SCAN single point with spin, and hyperfine couplings, in VASP (154 atoms): 2,192 s on 16 vCPUs (AMD EPYC).", "LAK single point with spin, and hyperfine couplings, in VASP (154 atoms): 1,367 s on 16 vCPUs (Intel Xeon).", "HSE06 single point with spin, and hyperfine couplings, in VASP (154 atoms): 2,534 s on 32 vCPUs (Intel Xeon)."]}